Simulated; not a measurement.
{"formula": "Cu4W3MoO16", "space_group": "P1", "property": "relaxed structure and formation energy", "method": {"name": "r²SCAN", "program": "dft", "known_error": "On oxides and halides in our tests, it missed measured formation enthalpies by 0.07 eV per atom and volumes by 1% on average. Its competing phases and elements may have used any of our builds. Put on one zero, their energies agreed within 0.13 meV per atom in nine of ten, but about one magnetic run in fifty ended in another state."}, "notes": ["A learned potential took the relaxation's first steps, and DFT finished it. No distortion of lower symmetry was looked for, except any that an order of spins or orbitals brings, so the crystal may be unstable against one.", "The values with spin–orbit coupling rest on a further run, with no atom moved and the spins started along c. All the others leave it out.", "The hull is built from a list of measured and predicted phases of these elements, in the same method. Most of those were relaxed by a learned potential and then loosely by DFT, which in a few left the potential's cell as it was.", "In our tests the cohesive energies of 22 transition metals missed by 0.4 eV per atom on average, and a compound carries its elements' errors in proportion.", "A label such as Cu1 counts that element's sites, in the structure's order.", "The formation energy is relative to fcc Cu, bcc W, bcc Mo and O₂ molecules.", "Our list of phases has no other structure of this formula, so none was compared.", "The relaxed crystal is itself among the listed phases, one from the Materials Project.", "r²SCAN can choose the wrong magnetic order, or give one to a crystal that really has none."], "caution": "Some of these results are doubtful; see the notes after them.", "structure": {"cell": {"a": 4.87, "b": 6.987, "c": 8.051, "alpha": 102.51, "beta": 93.27, "gamma": 90.29}, "sites": [["Cu", "1a", 0, 0, 0], ["Cu", "1a", 0.003, 0.499, 0.4964], ["Cu", "1a", 0.4955, 0.8369, 0.1461], ["Cu", "1a", 0.4967, 0.3374, 0.6446], ["W", "1a", -0.0064, 0.9919, 0.4745], ["W", "1a", 0.5037, 0.8444, 0.6709], ["W", "1a", 0.5045, 0.3455, 0.1725], ["Mo", "1a", -0.0068, 0.4924, 0.9719], ["O", "1a", 0.1522, 0.241, 0.5148], ["O", "1a", 0.1505, 0.7405, 0.0158], ["O", "1a", 0.1969, 0.9827, 0.7258], ["O", "1a", 0.198, 0.4817, 0.2283], ["O", "1a", 0.2955, 0.3543, 0.92], ["O", "1a", 0.3008, 0.854, 0.4202], ["O", "1a", 0.3447, 0.0952, 0.1301], ["O", "1a", 0.3447, 0.5952, 0.6308], ["O", "1a", 0.6784, 0.3671, 0.3756], ["O", "1a", 0.6737, 0.5848, 0.1188], ["O", "1a", 0.6784, 0.8682, 0.8737], ["O", "1a", 0.6773, 0.0861, 0.6193], ["O", "1a", 0.8185, 0.2507, 0.0266], ["O", "1a", 0.82, 0.7507, 0.5265], ["O", "1a", 0.817, 0.4684, 0.7718], ["O", "1a", 0.8191, 0.9673, 0.2717]], "relaxed_in": "r²SCAN", "before_relaxation": {"source": "a calculated one from the Materials Project", "space_group": "P1", "cell": {"a": 4.971, "b": 7.091, "c": 8.136, "alpha": 102.82, "beta": 94.46, "gamma": 90.07}, "sites": [["Cu", "1a", 0, 0, 0], ["Cu", "1a", 0.0015, 0.4985, 0.4973], ["Cu", "1a", 0.5096, 0.8363, 0.15], ["Cu", "1a", 0.5105, 0.3369, 0.6507], ["W", "1a", 0.001, 0.9954, 0.4839], ["W", "1a", 0.5087, 0.8404, 0.666], ["W", "1a", 0.5098, 0.3422, 0.1676], ["Mo", "1a", 0.0027, 0.4958, 0.9798], ["O", "1a", 0.161, 0.2452, 0.5194], ["O", "1a", 0.161, 0.7445, 0.0202], ["O", "1a", 0.2, 0.9824, 0.7259], ["O", "1a", 0.2027, 0.4811, 0.2284], ["O", "1a", 0.3061, 0.3542, 0.9237], ["O", "1a", 0.3104, 0.8537, 0.4246], ["O", "1a", 0.3477, 0.0904, 0.1301], ["O", "1a", 0.3479, 0.5908, 0.6312], ["O", "1a", 0.6833, 0.3659, 0.377], ["O", "1a", 0.683, 0.585, 0.1201], ["O", "1a", 0.684, 0.8666, 0.8752], ["O", "1a", 0.6853, 0.0862, 0.6211], ["O", "1a", 0.8249, 0.2495, 0.0293], ["O", "1a", 0.8253, 0.7494, 0.5293], ["O", "1a", 0.8267, 0.4693, 0.775], ["O", "1a", 0.8266, 0.9681, 0.2746]]}}, "values": {"formation_energy_eV_per_atom": -1.758, "energy_above_hull_meV_per_atom": 4, "cohesive_energy_eV_per_atom": 5.53, "band_gap_eV": 1.24, "density_g_per_cm3": 7.2, "volume_Å3_per_atom": 11.12, "magnetic_order": "antiferromagnetic", "kind_of_order_is_decided_in_this_method": true, "net_moment_μB_per_formula_unit": 0.0, "formation_energy_with_spin_orbit_eV_per_atom": -1.751, "band_gap_with_spin_orbit_eV": 1.22, "dimensions_of_bonding": 3, "is_polar": true, "nearest_neighbours_Å": {"Mo–O": 1.76, "W–O": 1.77, "Cu–O": 1.93}, "neighbours": {"Cu1, Cu2, Cu3 and Cu4": "6 O (4 at 1.93 to 1.99 and 2 at 2.39 to 2.49 Å) [CuO₆ octahedron, uneven bonds, angles 80 to 101°]", "W1, W2 and W3": "6 O at 1.77 to 2.23 Å [WO₆ octahedron, uneven bonds, angles 74 to 103°]", "Mo": "6 O at 1.76 to 2.26 Å [MoO₆ octahedron, uneven bonds, angles 73 to 104°]", "O1, O7 and O8": "1 W at 1.86 to 1.87 Å and 2 Cu at 1.96 to 1.98 Å", "O2": "1 Mo at 1.85 Å and 2 Cu at 1.96 and 1.99 Å", "O3 and O6": "2 W (1 at 1.81 and 1 at 2.21 to 2.22 Å) and 1 Cu at 2.43 to 2.44 Å", "O4": "1 W at 1.80 Å, 1 Mo at 2.26 Å and 1 Cu at 2.39 Å", "O5": "1 Mo at 1.78 Å, 1 W at 2.23 Å and 1 Cu at 2.46 Å", "O9, O11 and O16": "1 W at 1.77 Å and 2 Cu (1 at 1.93 and 1 at 2.43 to 2.47 Å)", "O10 and O13": "1 Cu at 1.94 Å, 1 W at 2.00 to 2.01 Å and 1 Mo at 2.03 Å", "O12 and O14": "1 Cu at 1.94 to 1.95 Å and 2 W at 2.01 to 2.02 Å", "O15": "1 Mo at 1.76 Å and 2 Cu at 1.93 and 2.49 Å"}, "shortest_distances_of_other_pairs_Å": {"Cu–Cu": 2.96, "W–W": 3.17, "W–Mo": 3.19, "Cu–W": 3.44, "Cu–Mo": 3.44}, "lowest_mixture_of_other_formulas": [{"formula": "WO3", "space_group": "Pbcn", "share_of_atoms": 0.5, "formation_energy_eV_per_atom": -2.313, "structure_is_from": "the Materials Project"}, {"formula": "CuO", "space_group": "C2/c", "share_of_atoms": 0.25, "formation_energy_eV_per_atom": -0.771, "structure_is_from": "the Materials Project"}, {"formula": "CuMoO4", "space_group": "P-1", "share_of_atoms": 0.25, "formation_energy_eV_per_atom": -1.65, "structure_is_from": "the Materials Project"}], "energy_above_that_mixture_meV_per_atom": 4}, "notes_on_the_results": {"notes": ["Through its 6 O, each Cu shares edges with 2 Cu, and corners with 6 W and 2 Mo. Through their 6 O, W1 and W2 each share edges with 2 W, and corners with 8 Cu. Through its 6 O, W3 shares edges with 2 Mo, and corners with 8 Cu. Through its 6 O, Mo shares edges with 2 W, and corners with 8 Cu.", "Whether the band gap is direct is left open, since the calculated cell, of 48 atoms, is nearly 4 copies of a smaller one, whose bands it folds together.", "Without a U, the gap in r²SCAN of a compound with moments on an open d shell can be several times too narrow."]}, "run_times": {"relaxation_and_ground_state": ["The learned potential PET-MAD, first guess at the structure, which DFT may not use (24 atoms): 24 s on 4 vCPUs (AMD EPYC).", "r²SCAN single point, 49 runs: from 9 s (24 atoms, 72 k-points, light settings) to 2.1 min (48 atoms, 96 k-points, spin-polarised) on 16 vCPUs (AMD EPYC), summing to 32 min.", "r²SCAN relaxation, 4 runs (spin-polarised): from 31 s (24 atoms, 45 k-points, 6 steps) to 3.8 min (48 atoms, 96 k-points, 6 steps) on 16 vCPUs (AMD EPYC), summing to 7.3 min.", "r²SCAN single point with band energies, 3 runs (48 atoms, spin-polarised): from 17 s (16 k-points, bands at 14 k-points) to 4.0 min (96 k-points, bands at 99 k-points) on 16 vCPUs (AMD EPYC), summing to 6.0 min.", "r²SCAN+SOC single point with band energies (48 atoms, 16 k-points, bands at 14 k-points): 99 s on 16 vCPUs (AMD EPYC).", "Together these used 13 vCPU-hours."]}}